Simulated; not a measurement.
{"formula": "TiTaN", "space_group": "P4/mmm", "property": "Bader charges", "method": {"name": "r²SCAN, with Bader's analysis of the density", "program": "our DFT code", "known_error": "In our tests on over 100 crystals, our DFT code's and VASP's mean charges of an element differed by 0.01 e in the median, and by about 0.3 e at most, in perchlorates, where our DFT code's match a calculation with all the electrons."}, "notes": ["A Bader charge is not an oxidation state: in a salt it's usually smaller, and in an alloy it also counts how the atoms share the space.", "Our own script averages the atoms' charges, and gives any maximum of the density on a bond between two like atoms of a non-metal or metalloid to those atoms.", "Electrons between the atoms, as in an electride, count as an atom's unless the density has a maximum there.", "The values leave out spin–orbit coupling."], "values": {"mean_charges_e": {"Ti": 1.46, "Ta": 0.41, "N": -1.87}, "mean_basin_volumes_Å3": {"Ti": 9.3, "Ta": 18.0, "N": 10.6}}, "structure": {"cell": {"a": 2.932, "c": 4.411}, "sites": [["Ti", "1a", 0, 0, 0], ["Ta", "1d", 0.5, 0.5, 0.5], ["N", "1c", 0.5, 0.5, 0]], "relaxed_in": "r²SCAN", "starting_structure": "a calculated one from the Alexandria database"}, "ground_state": {"method": "r²SCAN", "program": "our DFT code", "energy_above_hull_meV_per_atom": 91, "magnetic_order": "none"}, "run_times": {"this_property": ["Our DFT code, r²SCAN single point with Bader charges (3 atoms, 5,632 k-points): 13 s on 4 vCPUs (AMD EPYC)."]}}